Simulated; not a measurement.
{"formula": "Ti3Cr3Si5", "space_group": "C2/m", "property": "relaxed structure and formation energy", "method": {"name": "r²SCAN", "program": "dft", "known_error": "On magnetic metals in our tests, it missed measured formation enthalpies by 0.08 eV per atom and volumes by 2% on average. Its competing phases and elements may have used any of our builds. Put on one zero, their energies agreed within 0.13 meV per atom in nine of ten, but about one magnetic run in fifty ended in another state."}, "notes": ["A learned potential took the relaxation's first steps, and DFT finished it. No distortion of lower symmetry was looked for, except any that an order of spins or orbitals brings, so the crystal may be unstable against one.", "The hull is built from a list of measured and predicted phases of these elements, in the same method. Most of those were relaxed by a learned potential and then loosely by DFT, which in a few left the potential's cell as it was.", "In our tests the cohesive energies of 22 transition metals missed by 0.4 eV per atom on average, and a compound carries its elements' errors in proportion.", "The states at the Fermi level are averaged over about 0.1 eV.", "A label such as Ti1 counts that element's sites, in the structure's order.", "The formation energy is relative to ω-Ti (lower in r²SCAN than its usual form), antiferromagnetic bcc Cr and diamond Si.", "Our list of phases has no other structure of this formula, so none was compared.", "r²SCAN puts the magnetic metals Cr, Fe and Co too low in energy beside many of their compounds, so one that has been made can seem unstable, most of all where that element is among its competing phases. In our tests, the formation energies of CoSb, Co₂P, Zr₂Co, HfCo₂, FeGe, FeSi and Cr₃Si lay about 0.1 to 0.2 eV per atom above measured ones, but those of Pt's alloys with Cr or Fe (CrPt₃, FePt, FePt₃ and Fe₃Pt) lay about as far below.", "r²SCAN can give a metal moments that are too large, or that the real one lacks, and can choose the wrong order."], "caution": "Some of these results are doubtful; see the notes after them.", "values": {"formation_energy_eV_per_atom": -0.547, "energy_above_hull_meV_per_atom": 19, "cohesive_energy_eV_per_atom": 4.9, "band_gap_eV": 0.0, "states_at_fermi_level_per_eV_per_atom": 0.53, "unenhanced_sommerfeld_coefficient_mJ_per_K2_per_mol_of_atoms": 1.25, "density_g_per_cm3": 5.02, "volume_Å3_per_atom": 13.22, "magnetic_order": "antiferromagnetic", "kind_of_order_is_decided_in_this_method": false, "net_moment_μB_per_formula_unit": 0.0, "dimensions_of_bonding": 3, "is_polar": false, "nearest_neighbours_Å": {"Cr–Si": 2.36, "Si–Si": 2.36, "Cr–Cr": 2.39, "Ti–Si": 2.42}, "neighbours": {"Ti1": "7 Si at 2.42 to 2.73 Å, 3 Ti (2 at 2.90 and 1 at 3.00 Å) and 4 Cr (2 at 2.96 and 2 at 3.16 Å)", "Ti2": "7 Si at 2.58 to 2.77 Å, 4 Cr (2 at 2.94 and 2 at 3.04 Å) and 3 Ti (2 at 2.95 and 1 at 3.00 Å)", "Ti3": "7 Si at 2.60 to 2.78 Å, 4 Ti (2 at 2.90 and 2 at 2.95 Å) and 5 Cr (2 at 3.05, 1 at 3.07 and 2 at 3.24 Å)", "Cr1": "7 Si at 2.36 to 2.69 Å, 5 Ti (2 at 2.94, 1 at 3.07 and 2 at 3.16 Å) and 2 Cr at 3.03 Å", "Cr2": "3 Cr (1 at 2.39, 1 at 2.44 and 1 at 3.03 Å), 6 Si at 2.41 to 2.58 Å and 5 Ti at 2.96 to 3.29 Å", "Si1": "2 Si at 2.36 and 2.48 Å, 2 Cr at 2.47 Å and 6 Ti (2 at 2.51, 2 at 2.69 and 2 at 2.70 Å)", "Si2": "4 Cr (2 at 2.41 and 2 at 2.69 Å), 3 Ti (1 at 2.42, 1 at 2.53 and 1 at 2.58 Å) and 3 Si (1 at 2.49 and 2 at 2.73 Å)", "Si3": "5 Ti at 2.44 to 2.78 Å, 4 Cr (2 at 2.46 and 2 at 2.58 Å) and 2 Si at 2.71 Å", "Si4": "5 Cr (1 at 2.41, 2 at 2.49 and 2 at 2.55 Å), 4 Ti (1 at 2.68, 1 at 2.74 and 2 at 2.77 Å) and 2 Si at 2.79 Å", "Si5": "4 Cr (1 at 2.36, 2 at 2.42 and 1 at 2.45 Å), 3 Si (1 at 2.38 and 2 at 2.73 Å) and 3 Ti (1 at 2.62 and 2 at 2.73 Å)"}, "lowest_mixture_of_other_formulas": [{"formula": "Ti2Cr4Si5", "space_group": "Ibam", "share_of_atoms": 0.667, "formation_energy_eV_per_atom": -0.484, "structure_is_from": "the Materials Project"}, {"formula": "TiSi", "space_group": "Pnma", "share_of_atoms": 0.212, "formation_energy_eV_per_atom": -0.796, "structure_is_from": "the Materials Project"}, {"formula": "Ti3Cr2Si3", "space_group": "P6_3/mcm", "share_of_atoms": 0.121, "formation_energy_eV_per_atom": -0.621, "structure_is_by_analogy": true}], "energy_above_that_mixture_meV_per_atom": 19}, "structure": {"cell": {"a": 17.57, "b": 4.836, "c": 7.559, "beta": 115.09}, "sites": [["Ti", "4i", 0.0661, 0, 0.8117], ["Ti", "4i", 0.1413, 0, 0.249], ["Ti", "4i", 0.3577, 0, 0.9741], ["Cr", "4i", 0.4382, 0, 0.6836], ["Cr", "8j", 0.1908, 0.2472, 0.6898], ["Si", "4g", 0, 0.2564, 0], ["Si", "4i", 0.0662, 0, 0.477], ["Si", "4i", 0.2177, 0, 0.0127], ["Si", "4i", 0.2884, 0, 0.5828], ["Si", "4i", 0.4355, 0, 0.3564]], "relaxed_in": "r²SCAN", "before_relaxation": {"source": "a calculated one from the Alexandria database", "space_group": "C2/m", "cell": {"a": 17.587, "b": 4.84, "c": 7.562, "beta": 115.03}, "sites": [["Ti", "4i", 0.0659, 0, 0.8096], ["Ti", "4i", 0.1414, 0, 0.2461], ["Ti", "4i", 0.3575, 0, 0.9742], ["Cr", "4i", 0.4391, 0, 0.6859], ["Cr", "8j", 0.1913, 0.2467, 0.6912], ["Si", "4g", 0, 0.2561, 0], ["Si", "4i", 0.068, 0, 0.4758], ["Si", "4i", 0.2174, 0, 0.0124], ["Si", "4i", 0.2889, 0, 0.5829], ["Si", "4i", 0.4347, 0, 0.3578]]}}, "notes_on_the_results": {"notes": ["The relaxed crystal is itself among the listed phases, one from Alexandria.", "The magnetic order is undecided, since the lowest states are too close to rank with confidence.", "In its magnetic order, a distortion shifts atoms by up to 0.01 Å, which is averaged out in the structure that is given."]}, "run_times": {"relaxation_and_ground_state": ["The learned potential PET-OMat, first guess at the structure, which DFT may not use (22 atoms): 11 s on 4 vCPUs (AMD EPYC).", "r²SCAN single point, 2 runs (22 atoms, 36 k-points, spin-polarised): 29 to 33 s each on 4 vCPUs (AMD EPYC).", "r²SCAN single point, 44 runs: from 8 s (22 atoms, 135 k-points, light settings) to 3.7 min (22 atoms, 135 k-points, spin-polarised, light settings) on 16 vCPUs, summing to 42 min.", "r²SCAN relaxation, 6 runs (22 atoms, 135 k-points, spin-polarised): from 49 s (6 steps) to 2.7 min (8 steps) on 16 vCPUs (AMD EPYC), summing to 9.4 min.", "r²SCAN single point, 2 runs (22 atoms, spin-polarised, light settings): 3.4 min (135 k-points) and 3.7 min (120 k-points) on 16 vCPUs (AMD EPYC).", "r²SCAN single point with band energies (22 atoms, 330 k-points, bands at 434 k-points, spin-polarised): 5.4 min on 16 vCPUs (AMD EPYC).", "Together these used 17 vCPU-hours."]}}